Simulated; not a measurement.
{"material": "amorphous Sc₀.₈Si₀.₂O₁.₆ on GaN", "family": "amorphous insulators on GaN and silicon carbide", "design": {"channel": "GaN", "host": "Sc", "guest": "Si", "share": 0.2, "nitrogen": 0}, "what": "one periodic stack of amorphous Sc₀.₈Si₀.₂O₁.₆ and GaN(0001), with two interfaces", "formula": "Ga120Sc36H18N120O81Si9", "method": "Quenched from the melt with the learned potential PET-MAD, and partly relaxed in r²SCAN with the channel's inner planes held. The barriers use this stack's line-up, HSE06 edges for the channel, and dielectric-dependent PBE0 edges for the vibrating glass. The channel is two mirrored halves, whose backs are capped with hydrogen and face each other across a gap.", "check_against_measurements": {"summary": "Barriers for holes were compared with 18 photoemission values from three groups, mostly of simple oxides on GaN. A change of insulator within one group's values was 0.63 eV off, against 1.03 eV for predicting no change, but among the metal oxides alone it was hardly better than predicting no change. Barriers for electrons failed the same check (1.6 eV off, no better than no change), and oxynitrides, the interface's own dipole and the other properties are unchecked.", "properties": {"barrier for holes": {"bar": "missed, with an error in a change of 0.63 eV, where 0.5 was allowed and predicting no change gives 1.03", "least_change_taken_as_resolved": "0.65 eV"}}, "failed": {"barrier for electrons": "an error in a change of 1.63 eV, against a bar of 0.50 and 1.60 for predicting no change"}}, "known_limit": "Against 12 measured cases on GaN and SiC, ten of this method's conduction edges were within about 0.8 eV, as often high as low. MgO's was about 3 eV too low, and that of an oxide of Al and Ti 1.5 eV too high. So a change in the barrier for electrons between insulators was no better than predicting none.", "caveats": ["By our own rule, a cell is partly crystallised if its cations' strongest Bragg peak is over half a perfect crystal's. Glassy ones have 0.15 to 0.4 of it, and some lie between.", "The hybrid's gaps of these glasses can miss those of real films by about 2 eV either way. Silica's is 9.9 eV against a measured 8.9 (Afanas'ev and Stesmans, 2000), and MgO's barriers on GaN are 2.3 eV for holes and 0.1 for electrons, against a measured 1.2 and 2.8 (Supardan and colleagues, 2019)."], "quench_ps": 13.8, "partly_crystallised": false, "strongest_bragg_peak_of_the_cations": 0.327, "barriers_ev": {"electrons": 2.117, "holes": 1.217}, "r2scan_gap_at_one_k_point_ev": 2.331, "largest_force_left_ev_angstrom": 0.062, "structure_from_learned_potential": {"lattice_angstrom": [[9.567, 5.524, 0.0], [-9.567, 5.524, 0.0], [0.0, 0.0, 46.466]], "sites_fractional": [["Ga", 0.9973, 0.4977, 0.6035], ["Ga", 0.1649, 0.8323, 0.6044], ["Ga", 0.9997, 0.9995, 0.6023], ["Ga", 0.1641, 0.333, 0.6031], ["Ga", 0.3302, 0.6646, 0.6048], ["Ga", 0.3319, 0.164, 0.603], ["Ga", 0.4978, 0.4986, 0.6028], ["Ga", 0.6636, 0.8309, 0.6036], ["Ga", 0.4953, 0.996, 0.6062], ["Ga", 0.6639, 0.3305, 0.6042], ["Ga", 0.8298, 0.6637, 0.6038], ["Ga", 0.8317, 0.1664, 0.6025], ["N", 0.1649, 0.6659, 0.5906], ["N", 0.3309, 0.9968, 0.5901], ["N", 0.1663, 0.1669, 0.5895], ["N", 0.3321, 0.5009, 0.5896], ["N", 0.4968, 0.8317, 0.5909], ["N", 0.4988, 0.3317, 0.5899], ["N", 0.665, 0.6659, 0.5898], ["N", 0.8307, 0.9977, 0.5898], ["N", 0.6613, 0.1622, 0.5906], ["N", 0.8301, 0.4964, 0.5899], ["N", 0.9981, 0.8306, 0.5901], ["N", 0.9981, 0.3326, 0.5893], ["Ga", 0.1668, 0.6667, 0.5483], ["Ga", 0.3333, 0.9993, 0.5482], ["Ga", 0.167, 0.1671, 0.5477], ["Ga", 0.3333, 0.5006, 0.5479], ["Ga", 0.4994, 0.8334, 0.5485], ["Ga", 0.5002, 0.3332, 0.5479], ["Ga", 0.6668, 0.6668, 0.5479], ["Ga", 0.8328, 0.9995, 0.5478], ["Ga", 0.6653, 0.1657, 0.5484], ["Ga", 0.8328, 0.4993, 0.548], ["Ga", 1.0, 0.8326, 0.548], ["Ga", 1.0, 0.3335, 0.5476], ["N", 0.0, 0.5, 0.5342], ["N", 0.1667, 0.8333, 0.5342], ["N", 0.0, 0.0, 0.5342], ["N", 0.1667, 0.3333, 0.5342], ["N", 0.3333, 0.6667, 0.5342], ["N", 0.3333, 0.1667, 0.5342], ["N", 0.5, 0.5, 0.5342], ["N", 0.6667, 0.8333, 0.5342], ["N", 0.5, 0.0, 0.5342], ["N", 0.6667, 0.3333, 0.5342], ["N", 0.8333, 0.6667, 0.5342], ["N", 0.8333, 0.1667, 0.5342], ["Ga", 0.0, 0.5, 0.492], ["Ga", 0.1667, 0.8333, 0.492], ["Ga", 0.0, 0.0, 0.492], ["Ga", 0.1667, 0.3333, 0.492], ["Ga", 0.3333, 0.6667, 0.492], ["Ga", 0.3333, 0.1667, 0.492], ["Ga", 0.5, 0.5, 0.492], ["Ga", 0.6667, 0.8333, 0.492], ["Ga", 0.5, 0.0, 0.492], ["Ga", 0.6667, 0.3333, 0.492], ["Ga", 0.8333, 0.6667, 0.492], ["Ga", 0.8333, 0.1667, 0.492], ["N", 0.1667, 0.6667, 0.4783], ["N", 0.3333, 1.0, 0.4783], ["N", 0.1667, 0.1667, 0.4783], ["N", 0.3333, 0.5, 0.4783], ["N", 0.5, 0.8333, 0.4783], ["N", 0.5, 0.3333, 0.4783], ["N", 0.6667, 0.6667, 0.4783], ["N", 0.8333, 1.0, 0.4783], ["N", 0.6667, 0.1667, 0.4783], ["N", 0.8333, 0.5, 0.4783], ["N", 0.0, 0.8333, 0.4783], ["N", 1.0, 0.3333, 0.4783], ["Ga", 0.1667, 0.6667, 0.4361], ["Ga", 0.3333, 1.0, 0.4361], ["Ga", 0.1667, 0.1667, 0.4361], ["Ga", 0.3333, 0.5, 0.4361], ["Ga", 0.5, 0.8333, 0.4361], ["Ga", 0.5, 0.3333, 0.4361], ["Ga", 0.6667, 0.6667, 0.4361], ["Ga", 0.8333, 1.0, 0.4361], ["Ga", 0.6667, 0.1667, 0.4361], ["Ga", 0.8333, 0.5, 0.4361], ["Ga", 0.0, 0.8333, 0.4361], ["Ga", 1.0, 0.3333, 0.4361], ["N", 0.0, 0.5, 0.4224], ["N", 0.1667, 0.8333, 0.4224], ["N", 0.0, 0.0, 0.4224], ["N", 0.1667, 0.3333, 0.4224], ["N", 0.3333, 0.6667, 0.4224], ["N", 0.3333, 0.1667, 0.4224], ["N", 0.5, 0.5, 0.4224], ["N", 0.6667, 0.8333, 0.4224], ["N", 0.5, 0.0, 0.4224], ["N", 0.6667, 0.3333, 0.4224], ["N", 0.8333, 0.6667, 0.4224], ["N", 0.8333, 0.1667, 0.4224], ["Ga", 0.0, 0.5, 0.3803], ["Ga", 0.1667, 0.8333, 0.3803], ["Ga", 0.0, 0.0, 0.3803], ["Ga", 0.1667, 0.3333, 0.3803], ["Ga", 0.3333, 0.6667, 0.3803], ["Ga", 0.3333, 0.1667, 0.3803], ["Ga", 0.5, 0.5, 0.3803], ["Ga", 0.6667, 0.8333, 0.3803], ["Ga", 0.5, 0.0, 0.3803], ["Ga", 0.6667, 0.3333, 0.3803], ["Ga", 0.8333, 0.6667, 0.3803], ["Ga", 0.8333, 0.1667, 0.3803], ["N", 0.1667, 0.6667, 0.3665], ["N", 0.3333, 1.0, 0.3665], ["N", 0.1667, 0.1667, 0.3665], ["N", 0.3333, 0.5, 0.3665], ["N", 0.5, 0.8333, 0.3665], ["N", 0.5, 0.3333, 0.3665], ["N", 0.6667, 0.6667, 0.3665], ["N", 0.8333, 1.0, 0.3665], ["N", 0.6667, 0.1667, 0.3665], ["N", 0.8333, 0.5, 0.3665], ["N", 0.0, 0.8333, 0.3665], ["N", 1.0, 0.3333, 0.3665], ["H", 0.3333, 1.0, 0.3445], ["H", 0.1667, 0.1667, 0.3445], ["H", 0.3333, 0.5, 0.3445], ["H", 0.5, 0.8333, 0.3445], ["H", 0.6667, 0.6667, 0.3445], ["H", 0.6667, 0.1667, 0.3445], ["H", 0.8333, 0.5, 0.3445], ["H", 0.0, 0.8333, 0.3445], ["H", 1.0, 0.3333, 0.3445], ["Ga", 0.0044, 0.5, 0.0014], ["Ga", 0.1717, 0.8327, 0.0014], ["Ga", 0.0083, 0.003, 0.9977], ["Ga", 0.1722, 0.3358, 0.0009], ["Ga", 0.3318, 0.6599, 0.0041], ["Ga", 0.3379, 0.1681, 0.0031], ["Ga", 0.5055, 0.4955, 0.0005], ["Ga", 0.664, 0.8276, 0.9992], ["Ga", 0.5032, 0.9973, 0.9969], ["Ga", 0.6703, 0.3322, 0.9986], ["Ga", 0.838, 0.6687, 0.0012], ["Ga", 0.8385, 0.1659, 0.9974], ["N", 0.1666, 0.6656, 0.0155], ["N", 0.3398, 0.9986, 0.0137], ["N", 0.169, 0.1683, 0.0144], ["N", 0.3401, 0.4964, 0.0151], ["N", 0.5002, 0.8323, 0.0134], ["N", 0.5073, 0.332, 0.0151], ["N", 0.6699, 0.6659, 0.0142], ["N", 0.8353, 0.9966, 0.0112], ["N", 0.6699, 0.1631, 0.0117], ["N", 0.8365, 0.4993, 0.0133], ["N", 0.0051, 0.837, 0.0137], ["N", 0.0018, 0.3322, 0.0139], ["Ga", 0.166, 0.6666, 0.0569], ["Ga", 0.3351, 0.9995, 0.0558], ["Ga", 0.1663, 0.1666, 0.0561], ["Ga", 0.3343, 0.4986, 0.0566], ["Ga", 0.501, 0.8346, 0.0557], ["Ga", 0.5017, 0.3337, 0.0564], ["Ga", 0.6668, 0.6667, 0.0559], ["Ga", 0.834, 0.9998, 0.0545], ["Ga", 0.667, 0.1659, 0.0546], ["Ga", 0.8332, 0.4994, 0.0557], ["Ga", 0.0007, 0.8346, 0.0557], ["Ga", 0.9997, 0.3326, 0.0558], ["N", 0.0, 0.5, 0.0697], ["N", 0.1667, 0.8333, 0.0697], ["N", 0.0, 0.0, 0.0697], ["N", 0.1667, 0.3333, 0.0697], ["N", 0.3333, 0.6667, 0.0697], ["N", 0.3333, 0.1667, 0.0697], ["N", 0.5, 0.5, 0.0697], ["N", 0.6667, 0.8333, 0.0697], ["N", 0.5, 0.0, 0.0697], ["N", 0.6667, 0.3333, 0.0697], ["N", 0.8333, 0.6667, 0.0697], ["N", 0.8333, 0.1667, 0.0697], ["Ga", 0.0, 0.5, 0.1118], ["Ga", 0.1667, 0.8333, 0.1118], ["Ga", 0.0, 0.0, 0.1118], ["Ga", 0.1667, 0.3333, 0.1118], ["Ga", 0.3333, 0.6667, 0.1118], ["Ga", 0.3333, 0.1667, 0.1118], ["Ga", 0.5, 0.5, 0.1118], ["Ga", 0.6667, 0.8333, 0.1118], ["Ga", 0.5, 0.0, 0.1118], ["Ga", 0.6667, 0.3333, 0.1118], ["Ga", 0.8333, 0.6667, 0.1118], ["Ga", 0.8333, 0.1667, 0.1118], ["N", 0.1667, 0.6667, 0.1256], ["N", 0.3333, 1.0, 0.1256], ["N", 0.1667, 0.1667, 0.1256], ["N", 0.3333, 0.5, 0.1256], ["N", 0.5, 0.8333, 0.1256], ["N", 0.5, 0.3333, 0.1256], ["N", 0.6667, 0.6667, 0.1256], ["N", 0.8333, 1.0, 0.1256], ["N", 0.6667, 0.1667, 0.1256], ["N", 0.8333, 0.5, 0.1256], ["N", 0.0, 0.8333, 0.1256], ["N", 1.0, 0.3333, 0.1256], ["Ga", 0.1667, 0.6667, 0.1677], ["Ga", 0.3333, 1.0, 0.1677], ["Ga", 0.1667, 0.1667, 0.1677], ["Ga", 0.3333, 0.5, 0.1677], ["Ga", 0.5, 0.8333, 0.1677], ["Ga", 0.5, 0.3333, 0.1677], ["Ga", 0.6667, 0.6667, 0.1677], ["Ga", 0.8333, 1.0, 0.1677], ["Ga", 0.6667, 0.1667, 0.1677], ["Ga", 0.8333, 0.5, 0.1677], ["Ga", 0.0, 0.8333, 0.1677], ["Ga", 1.0, 0.3333, 0.1677], ["N", 0.0, 0.5, 0.1815], ["N", 0.1667, 0.8333, 0.1815], ["N", 0.0, 0.0, 0.1815], ["N", 0.1667, 0.3333, 0.1815], ["N", 0.3333, 0.6667, 0.1815], ["N", 0.3333, 0.1667, 0.1815], ["N", 0.5, 0.5, 0.1815], ["N", 0.6667, 0.8333, 0.1815], ["N", 0.5, 0.0, 0.1815], ["N", 0.6667, 0.3333, 0.1815], ["N", 0.8333, 0.6667, 0.1815], ["N", 0.8333, 0.1667, 0.1815], ["Ga", 0.0, 0.5, 0.2236], ["Ga", 0.1667, 0.8333, 0.2236], ["Ga", 0.0, 0.0, 0.2236], ["Ga", 0.1667, 0.3333, 0.2236], ["Ga", 0.3333, 0.6667, 0.2236], ["Ga", 0.3333, 0.1667, 0.2236], ["Ga", 0.5, 0.5, 0.2236], ["Ga", 0.6667, 0.8333, 0.2236], ["Ga", 0.5, 0.0, 0.2236], ["Ga", 0.6667, 0.3333, 0.2236], ["Ga", 0.8333, 0.6667, 0.2236], ["Ga", 0.8333, 0.1667, 0.2236], ["N", 0.1667, 0.6667, 0.2374], ["N", 0.3333, 1.0, 0.2374], ["N", 0.1667, 0.1667, 0.2374], ["N", 0.3333, 0.5, 0.2374], ["N", 0.5, 0.8333, 0.2374], ["N", 0.5, 0.3333, 0.2374], ["N", 0.6667, 0.6667, 0.2374], ["N", 0.8333, 1.0, 0.2374], ["N", 0.6667, 0.1667, 0.2374], ["N", 0.8333, 0.5, 0.2374], ["N", 0.0, 0.8333, 0.2374], ["N", 1.0, 0.3333, 0.2374], ["H", 0.3333, 1.0, 0.2593], ["H", 0.1667, 0.1667, 0.2593], ["H", 0.3333, 0.5, 0.2593], ["H", 0.5, 0.8333, 0.2593], ["H", 0.6667, 0.6667, 0.2593], ["H", 0.6667, 0.1667, 0.2593], ["H", 0.8333, 0.5, 0.2593], ["H", 0.0, 0.8333, 0.2593], ["H", 1.0, 0.3333, 0.2593], ["Sc", 0.1608, 0.4901, 0.6692], ["O", 0.2934, 0.6208, 0.9658], ["Sc", 0.4423, 0.7499, 0.9375], ["O", 0.6178, 0.7771, 0.9606], ["Sc", 0.3208, 0.8271, 0.6725], ["O", 0.336, 0.3304, 0.9165], ["O", 0.8379, 0.8366, 0.7437], ["Sc", 0.9841, 0.5045, 0.723], ["O", 0.3471, 0.1702, 0.9641], ["O", 0.6163, 0.6165, 0.6921], ["O", 0.8367, 0.166, 0.6423], ["O", 0.5981, 0.9437, 0.737], ["Si", 0.5329, 0.0338, 0.9222], ["Sc", 0.9968, 0.6781, 0.9383], ["Si", 0.8628, 0.2284, 0.7854], ["Sc", 0.4554, 0.574, 0.8296], ["Sc", 0.4945, 0.3033, 0.9376], ["O", 0.3567, 0.468, 0.8688], ["Sc", 0.78, 0.5833, 0.8788], ["O", 0.8729, 0.5268, 0.9113], ["O", 0.3114, 0.4635, 0.6927], ["O", 0.9417, 0.8018, 0.864], ["Si", 0.6486, 0.3359, 0.7544], ["O", 0.4886, 0.3273, 0.6902], ["O", 0.8677, 0.1842, 0.9577], ["O", 0.0048, 0.0334, 0.8204], ["O", 0.3226, 0.0042, 0.6927], ["Si", 0.1566, 0.4926, 0.9448], ["O", 0.6505, 0.332, 0.7892], ["O", 0.9878, 0.3418, 0.6954], ["O", 0.5897, 0.4641, 0.9022], ["O", 0.3612, 0.7686, 0.7524], ["Sc", 0.7606, 0.1369, 0.7272], ["O", 0.1527, 0.6076, 0.8545], ["Sc", 0.3171, 0.7548, 0.8276], ["O", 0.8427, 0.5002, 0.6895], ["O", 0.6795, 0.1683, 0.9135], ["O", 0.5012, 0.6299, 0.9114], ["Sc", 0.2993, 0.1221, 0.7287], ["O", 0.6768, 0.3271, 0.9587], ["Sc", 0.5091, 0.6697, 0.6668], ["O", 0.0573, 0.859, 0.9139], ["O", 0.1627, 0.3578, 0.961], ["Sc", 0.6245, 0.7932, 0.8782], ["O", 0.6756, 0.1651, 0.6914], ["O", 0.0637, 0.6751, 0.7514], ["O", 0.7534, 0.8531, 0.7964], ["O", 0.758, 0.9582, 0.857], ["O", 0.1306, 0.459, 0.7413], ["O", 0.5179, 0.8944, 0.9049], ["Sc", 0.9863, 0.6664, 0.6672], ["Sc", 0.5032, 0.1549, 0.6712], ["O", 0.3038, 0.5915, 0.8072], ["Sc", 0.0231, 0.1805, 0.936], ["O", 0.8645, 0.0174, 0.7033], ["O", 0.4493, 0.7703, 0.697], ["O", 0.8137, 0.6413, 0.7976], ["Sc", 0.6602, 0.9458, 0.8179], ["Sc", 0.6699, 0.6508, 0.9406], ["O", 0.5237, 0.6627, 0.7428], ["O", 0.5378, 0.5279, 0.7985], ["O", 0.9448, 0.1825, 0.7607], ["O", 0.0169, 0.3272, 0.8578], ["Sc", 0.8361, 0.0031, 0.66], ["Sc", 0.2177, 0.0042, 0.94], ["Si", 0.4843, 0.7787, 0.7314], ["O", 0.9971, 0.4946, 0.6435], ["O", 0.3286, 0.159, 0.643], ["Sc", 0.476, 0.4719, 0.7216], ["O", 0.8369, 0.1452, 0.8162], ["Sc", 0.3229, 0.3237, 0.6645], ["O", 0.7928, 0.3481, 0.74], ["Sc", 0.8307, 0.3186, 0.6673], ["Sc", 0.9556, 0.0029, 0.7763], ["O", 0.5055, 0.9646, 0.9561], ["Sc", 0.8296, 0.3319, 0.9324], ["Sc", 0.6738, 0.4748, 0.8159], ["O", 0.5086, 0.1858, 0.7443], ["O", 0.7045, 0.1342, 0.772], ["Si", 0.131, 0.8163, 0.7719], ["O", 0.3287, 0.6655, 0.6456], ["O", 0.9987, 0.0025, 0.6421], ["O", 0.1884, 0.1682, 0.6916], ["O", 0.8232, 0.6421, 0.643], ["O", 0.6491, 0.6292, 0.8533], ["O", 0.0434, 0.368, 0.9181], ["O", 0.4109, 0.0766, 0.9185], ["Sc", 0.1728, 0.4779, 0.8811], ["O", 0.9593, 0.3939, 0.794], ["O", 0.3087, 0.3049, 0.7408], ["Sc", 0.1339, 0.287, 0.7247], ["O", 0.5328, 0.4789, 0.9617], ["O", 0.6598, 0.3205, 0.6447], ["O", 0.0721, 0.0514, 0.7377], ["O", 0.1811, 0.752, 0.7987], ["O", 0.1785, 0.3521, 0.6422], ["O", 0.7882, 0.7801, 0.9054], ["Sc", 0.9487, 0.1204, 0.8504], ["Sc", 0.4758, 0.9944, 0.7658], ["O", 0.9907, 0.8586, 0.694], ["O", 0.0534, 0.0412, 0.9584], ["Si", 0.951, 0.8854, 0.8939], ["O", 0.1714, 0.8318, 0.9614], ["O", 0.665, 0.8336, 0.6441], ["O", 0.8466, 0.679, 0.9612], ["O", 0.4673, 0.985, 0.6458], ["O", 0.2666, 0.9565, 0.7579], ["O", 0.4994, 0.7663, 0.8445], ["O", 0.4979, 0.4981, 0.6427], ["Sc", 0.1974, 0.5974, 0.7717], ["O", 0.8083, 0.4758, 0.848], ["Sc", 0.896, 0.8146, 0.822], ["Sc", 0.9734, 0.4565, 0.8354], ["Sc", 0.6662, 0.4957, 0.6694], ["O", 0.6368, 0.4751, 0.7452], ["O", 0.0343, 0.8724, 0.7861], ["Si", 0.9391, 0.9318, 0.7178], ["Si", 0.4399, 0.4666, 0.8983], ["Sc", 0.6886, 0.6697, 0.7683], ["O", 0.9941, 0.0505, 0.8939], ["Sc", 0.1557, 0.0047, 0.6671], ["O", 0.0232, 0.5111, 0.9596], ["O", 0.1392, 0.65, 0.6901], ["O", 0.1576, 0.8312, 0.6453], ["O", 0.4782, 0.934, 0.8063], ["O", 0.2411, 0.6022, 0.9174]]}, "structure_after_r2scan": {"lattice_angstrom": [[9.567, 5.524, 0.0], [-9.567, 5.524, 0.0], [0.0, 0.0, 46.466]], "sites_fractional": [["Ga", 0.9968, 0.4989, 0.6036], ["Ga", 0.1642, 0.8336, 0.6044], ["Ga", 0.9992, 0.0008, 0.6024], ["Ga", 0.164, 0.3345, 0.6032], ["Ga", 0.3297, 0.6658, 0.6049], ["Ga", 0.3314, 0.1655, 0.6031], ["Ga", 0.4973, 0.5002, 0.6029], ["Ga", 0.6636, 0.8326, 0.6036], ["Ga", 0.4946, 0.9975, 0.6064], ["Ga", 0.6634, 0.3317, 0.6044], ["Ga", 0.8293, 0.6647, 0.6037], ["Ga", 0.8314, 0.1679, 0.6026], ["N", 0.1645, 0.6672, 0.5907], ["N", 0.3304, 0.9983, 0.5902], ["N", 0.1659, 0.1683, 0.5896], ["N", 0.3318, 0.5023, 0.5897], ["N", 0.4965, 0.833, 0.591], ["N", 0.4984, 0.3332, 0.5901], ["N", 0.6646, 0.6672, 0.5898], ["N", 0.8304, 0.9994, 0.5898], ["N", 0.6609, 0.1636, 0.5907], ["N", 0.8297, 0.4974, 0.5899], ["N", 0.9976, 0.8319, 0.5901], ["N", 0.9979, 0.3339, 0.5894], ["Ga", 0.1667, 0.6669, 0.5484], ["Ga", 0.3332, 0.9995, 0.5483], ["Ga", 0.167, 0.1673, 0.5478], ["Ga", 0.3332, 0.5008, 0.548], ["Ga", 0.4993, 0.8336, 0.5487], ["Ga", 0.5002, 0.3334, 0.5481], ["Ga", 0.6667, 0.6669, 0.548], ["Ga", 0.8328, 0.9998, 0.5479], ["Ga", 0.6651, 0.1659, 0.5485], ["Ga", 0.8328, 0.4994, 0.5481], ["Ga", 0.9999, 0.8328, 0.5481], ["Ga", 0.0, 0.3337, 0.5478], ["N", 0.0, 0.5, 0.5342], ["N", 0.1667, 0.8333, 0.5342], ["N", 0.0, 0.0, 0.5342], ["N", 0.1667, 0.3333, 0.5342], ["N", 0.3333, 0.6667, 0.5342], ["N", 0.3333, 0.1667, 0.5342], ["N", 0.5, 0.5, 0.5342], ["N", 0.6667, 0.8333, 0.5342], ["N", 0.5, 0.0, 0.5342], ["N", 0.6667, 0.3333, 0.5342], ["N", 0.8333, 0.6667, 0.5342], ["N", 0.8333, 0.1667, 0.5342], ["Ga", 0.0, 0.5, 0.492], ["Ga", 0.1667, 0.8333, 0.492], ["Ga", 0.0, 0.0, 0.492], ["Ga", 0.1667, 0.3333, 0.492], ["Ga", 0.3333, 0.6667, 0.492], ["Ga", 0.3333, 0.1667, 0.492], ["Ga", 0.5, 0.5, 0.492], ["Ga", 0.6667, 0.8333, 0.492], ["Ga", 0.5, 0.0, 0.492], ["Ga", 0.6667, 0.3333, 0.492], ["Ga", 0.8333, 0.6667, 0.492], ["Ga", 0.8333, 0.1667, 0.492], ["N", 0.1667, 0.6667, 0.4783], ["N", 0.3333, 1.0, 0.4783], ["N", 0.1667, 0.1667, 0.4783], ["N", 0.3333, 0.5, 0.4783], ["N", 0.5, 0.8333, 0.4783], ["N", 0.5, 0.3333, 0.4783], ["N", 0.6667, 0.6667, 0.4783], ["N", 0.8333, 1.0, 0.4783], ["N", 0.6667, 0.1667, 0.4783], ["N", 0.8333, 0.5, 0.4783], ["N", 0.0, 0.8333, 0.4783], ["N", 1.0, 0.3333, 0.4783], ["Ga", 0.1667, 0.6667, 0.4361], ["Ga", 0.3333, 1.0, 0.4361], ["Ga", 0.1667, 0.1667, 0.4361], ["Ga", 0.3333, 0.5, 0.4361], ["Ga", 0.5, 0.8333, 0.4361], ["Ga", 0.5, 0.3333, 0.4361], ["Ga", 0.6667, 0.6667, 0.4361], ["Ga", 0.8333, 1.0, 0.4361], ["Ga", 0.6667, 0.1667, 0.4361], ["Ga", 0.8333, 0.5, 0.4361], ["Ga", 0.0, 0.8333, 0.4361], ["Ga", 1.0, 0.3333, 0.4361], ["N", 0.0, 0.5, 0.4224], ["N", 0.1667, 0.8333, 0.4224], ["N", 0.0, 0.0, 0.4224], ["N", 0.1667, 0.3333, 0.4224], ["N", 0.3333, 0.6667, 0.4224], ["N", 0.3333, 0.1667, 0.4224], ["N", 0.5, 0.5, 0.4224], ["N", 0.6667, 0.8333, 0.4224], ["N", 0.5, 0.0, 0.4224], ["N", 0.6667, 0.3333, 0.4224], ["N", 0.8333, 0.6667, 0.4224], ["N", 0.8333, 0.1667, 0.4224], ["Ga", 0.0, 0.5, 0.3803], ["Ga", 0.1667, 0.8333, 0.3803], ["Ga", 0.0, 0.0, 0.3803], ["Ga", 0.1667, 0.3333, 0.3803], ["Ga", 0.3333, 0.6667, 0.3803], ["Ga", 0.3333, 0.1667, 0.3803], ["Ga", 0.5, 0.5, 0.3803], ["Ga", 0.6667, 0.8333, 0.3803], ["Ga", 0.5, 0.0, 0.3803], ["Ga", 0.6667, 0.3333, 0.3803], ["Ga", 0.8333, 0.6667, 0.3803], ["Ga", 0.8333, 0.1667, 0.3803], ["N", 0.1667, 0.6667, 0.3665], ["N", 0.3333, 1.0, 0.3665], ["N", 0.1667, 0.1667, 0.3665], ["N", 0.3333, 0.5, 0.3665], ["N", 0.5, 0.8333, 0.3665], ["N", 0.5, 0.3333, 0.3665], ["N", 0.6667, 0.6667, 0.3665], ["N", 0.8333, 1.0, 0.3665], ["N", 0.6667, 0.1667, 0.3665], ["N", 0.8333, 0.5, 0.3665], ["N", 0.0, 0.8333, 0.3665], ["N", 1.0, 0.3333, 0.3665], ["H", 0.3333, 1.0, 0.3445], ["H", 0.1667, 0.1667, 0.3445], ["H", 0.3333, 0.5, 0.3445], ["H", 0.5, 0.8333, 0.3445], ["H", 0.6667, 0.6667, 0.3445], ["H", 0.6667, 0.1667, 0.3445], ["H", 0.8333, 0.5, 0.3445], ["H", 0.0, 0.8333, 0.3445], ["H", 1.0, 0.3333, 0.3445], ["Ga", 0.0033, 0.5017, 0.0014], ["Ga", 0.1711, 0.8348, 0.0011], ["Ga", 0.0074, 0.0053, 0.9976], ["Ga", 0.1713, 0.3376, 0.0007], ["Ga", 0.3311, 0.6617, 0.004], ["Ga", 0.3369, 0.1698, 0.0028], ["Ga", 0.5046, 0.4971, 0.0003], ["Ga", 0.6627, 0.8291, 0.9991], ["Ga", 0.5024, 0.9993, 0.9969], ["Ga", 0.6693, 0.3339, 0.9985], ["Ga", 0.8373, 0.6706, 0.0011], ["Ga", 0.8375, 0.1679, 0.9974], ["N", 0.166, 0.6675, 0.0154], ["N", 0.3391, 0.0006, 0.0136], ["N", 0.1684, 0.1703, 0.0143], ["N", 0.3394, 0.498, 0.015], ["N", 0.4994, 0.834, 0.0134], ["N", 0.5064, 0.3336, 0.015], ["N", 0.6691, 0.6674, 0.0141], ["N", 0.8345, 0.9983, 0.0112], ["N", 0.6691, 0.1648, 0.0118], ["N", 0.8358, 0.5011, 0.0133], ["N", 0.0047, 0.839, 0.0136], ["N", 0.0014, 0.3341, 0.0139], ["Ga", 0.1658, 0.6669, 0.0568], ["Ga", 0.335, 0.9998, 0.0557], ["Ga", 0.1662, 0.1669, 0.056], ["Ga", 0.3343, 0.4987, 0.0565], ["Ga", 0.5008, 0.8348, 0.0556], ["Ga", 0.5016, 0.3339, 0.0562], ["Ga", 0.6667, 0.6669, 0.0558], ["Ga", 0.8338, 0.9999, 0.0545], ["Ga", 0.6668, 0.1661, 0.0546], ["Ga", 0.8331, 0.4997, 0.0556], ["Ga", 0.0006, 0.8348, 0.0556], ["Ga", 0.9997, 0.3329, 0.0558], ["N", 0.0, 0.5, 0.0697], ["N", 0.1667, 0.8333, 0.0697], ["N", 0.0, 0.0, 0.0697], ["N", 0.1667, 0.3333, 0.0697], ["N", 0.3333, 0.6667, 0.0697], ["N", 0.3333, 0.1667, 0.0697], ["N", 0.5, 0.5, 0.0697], ["N", 0.6667, 0.8333, 0.0697], ["N", 0.5, 0.0, 0.0697], ["N", 0.6667, 0.3333, 0.0697], ["N", 0.8333, 0.6667, 0.0697], ["N", 0.8333, 0.1667, 0.0697], ["Ga", 0.0, 0.5, 0.1118], ["Ga", 0.1667, 0.8333, 0.1118], ["Ga", 0.0, 0.0, 0.1118], ["Ga", 0.1667, 0.3333, 0.1118], ["Ga", 0.3333, 0.6667, 0.1118], ["Ga", 0.3333, 0.1667, 0.1118], ["Ga", 0.5, 0.5, 0.1118], ["Ga", 0.6667, 0.8333, 0.1118], ["Ga", 0.5, 0.0, 0.1118], ["Ga", 0.6667, 0.3333, 0.1118], ["Ga", 0.8333, 0.6667, 0.1118], ["Ga", 0.8333, 0.1667, 0.1118], ["N", 0.1667, 0.6667, 0.1256], ["N", 0.3333, 1.0, 0.1256], ["N", 0.1667, 0.1667, 0.1256], ["N", 0.3333, 0.5, 0.1256], ["N", 0.5, 0.8333, 0.1256], ["N", 0.5, 0.3333, 0.1256], ["N", 0.6667, 0.6667, 0.1256], ["N", 0.8333, 1.0, 0.1256], ["N", 0.6667, 0.1667, 0.1256], ["N", 0.8333, 0.5, 0.1256], ["N", 0.0, 0.8333, 0.1256], ["N", 1.0, 0.3333, 0.1256], ["Ga", 0.1667, 0.6667, 0.1677], ["Ga", 0.3333, 1.0, 0.1677], ["Ga", 0.1667, 0.1667, 0.1677], ["Ga", 0.3333, 0.5, 0.1677], ["Ga", 0.5, 0.8333, 0.1677], ["Ga", 0.5, 0.3333, 0.1677], ["Ga", 0.6667, 0.6667, 0.1677], ["Ga", 0.8333, 1.0, 0.1677], ["Ga", 0.6667, 0.1667, 0.1677], ["Ga", 0.8333, 0.5, 0.1677], ["Ga", 0.0, 0.8333, 0.1677], ["Ga", 1.0, 0.3333, 0.1677], ["N", 0.0, 0.5, 0.1815], ["N", 0.1667, 0.8333, 0.1815], ["N", 0.0, 0.0, 0.1815], ["N", 0.1667, 0.3333, 0.1815], ["N", 0.3333, 0.6667, 0.1815], ["N", 0.3333, 0.1667, 0.1815], ["N", 0.5, 0.5, 0.1815], ["N", 0.6667, 0.8333, 0.1815], ["N", 0.5, 0.0, 0.1815], ["N", 0.6667, 0.3333, 0.1815], ["N", 0.8333, 0.6667, 0.1815], ["N", 0.8333, 0.1667, 0.1815], ["Ga", 0.0, 0.5, 0.2236], ["Ga", 0.1667, 0.8333, 0.2236], ["Ga", 0.0, 0.0, 0.2236], ["Ga", 0.1667, 0.3333, 0.2236], ["Ga", 0.3333, 0.6667, 0.2236], ["Ga", 0.3333, 0.1667, 0.2236], ["Ga", 0.5, 0.5, 0.2236], ["Ga", 0.6667, 0.8333, 0.2236], ["Ga", 0.5, 0.0, 0.2236], ["Ga", 0.6667, 0.3333, 0.2236], ["Ga", 0.8333, 0.6667, 0.2236], ["Ga", 0.8333, 0.1667, 0.2236], ["N", 0.1667, 0.6667, 0.2374], ["N", 0.3333, 1.0, 0.2374], ["N", 0.1667, 0.1667, 0.2374], ["N", 0.3333, 0.5, 0.2374], ["N", 0.5, 0.8333, 0.2374], ["N", 0.5, 0.3333, 0.2374], ["N", 0.6667, 0.6667, 0.2374], ["N", 0.8333, 1.0, 0.2374], ["N", 0.6667, 0.1667, 0.2374], ["N", 0.8333, 0.5, 0.2374], ["N", 0.0, 0.8333, 0.2374], ["N", 1.0, 0.3333, 0.2374], ["H", 0.3333, 1.0, 0.2593], ["H", 0.1667, 0.1667, 0.2593], ["H", 0.3333, 0.5, 0.2593], ["H", 0.5, 0.8333, 0.2593], ["H", 0.6667, 0.6667, 0.2593], ["H", 0.6667, 0.1667, 0.2593], ["H", 0.8333, 0.5, 0.2593], ["H", 0.0, 0.8333, 0.2593], ["H", 1.0, 0.3333, 0.2593], ["Sc", 0.1586, 0.4935, 0.6692], ["O", 0.2918, 0.6235, 0.9658], ["Sc", 0.4394, 0.7532, 0.9374], ["O", 0.6157, 0.7807, 0.9605], ["Sc", 0.3181, 0.8305, 0.6727], ["O", 0.3321, 0.3322, 0.9163], ["O", 0.8353, 0.8413, 0.7436], ["Sc", 0.9804, 0.5086, 0.7232], ["O", 0.3446, 0.1732, 0.9639], ["O", 0.613, 0.6199, 0.692], ["O", 0.8354, 0.1687, 0.6423], ["O", 0.5916, 0.9476, 0.7371], ["Si", 0.5298, 0.0371, 0.9223], ["Sc", 0.9959, 0.6821, 0.9382], ["Si", 0.8535, 0.2318, 0.7866], ["Sc", 0.4462, 0.5769, 0.8292], ["Sc", 0.4919, 0.3063, 0.9374], ["O", 0.353, 0.4736, 0.8691], ["Sc", 0.7768, 0.5881, 0.8789], ["O", 0.8696, 0.5313, 0.9116], ["O", 0.304, 0.4623, 0.6935], ["O", 0.9384, 0.8081, 0.864], ["Si", 0.6448, 0.3406, 0.7547], ["O", 0.4865, 0.3316, 0.6902], ["O", 0.8643, 0.1876, 0.9579], ["O", 0.9981, 0.0435, 0.82], ["O", 0.32, 0.0071, 0.6926], ["Si", 0.1534, 0.496, 0.945], ["O", 0.6482, 0.3399, 0.7895], ["O", 0.9871, 0.3477, 0.6953], ["O", 0.5856, 0.4681, 0.9022], ["O", 0.3551, 0.7713, 0.7524], ["Sc", 0.7549, 0.1404, 0.7282], ["O", 0.1466, 0.6123, 0.855], ["Sc", 0.3096, 0.7599, 0.8281], ["O", 0.8401, 0.503, 0.6895], ["O", 0.6762, 0.1722, 0.9135], ["O", 0.4971, 0.6327, 0.9116], ["Sc", 0.2943, 0.1251, 0.7291], ["O", 0.6745, 0.3311, 0.9588], ["Sc", 0.5088, 0.6755, 0.6665], ["O", 0.0529, 0.8632, 0.9139], ["O", 0.1592, 0.3608, 0.961], ["Sc", 0.6193, 0.7921, 0.8774], ["O", 0.6742, 0.1698, 0.6918], ["O", 0.0571, 0.6798, 0.7517], ["O", 0.7461, 0.861, 0.7956], ["O", 0.7581, 0.9511, 0.8555], ["O", 0.1256, 0.4632, 0.7416], ["O", 0.5145, 0.8982, 0.9051], ["Sc", 0.9838, 0.6689, 0.6672], ["Sc", 0.5017, 0.1581, 0.6717], ["O", 0.2957, 0.5954, 0.8076], ["Sc", 0.0183, 0.1835, 0.9359], ["O", 0.8633, 0.0242, 0.7035], ["O", 0.4449, 0.772, 0.697], ["O", 0.8067, 0.6507, 0.7985], ["Sc", 0.6526, 0.9514, 0.8176], ["Sc", 0.6678, 0.6544, 0.9406], ["O", 0.5201, 0.6677, 0.7426], ["O", 0.5322, 0.5335, 0.7984], ["O", 0.9343, 0.1844, 0.7621], ["O", 0.0129, 0.3331, 0.8584], ["Sc", 0.8355, 0.0069, 0.6603], ["Sc", 0.2147, 0.0085, 0.9396], ["Si", 0.4787, 0.7825, 0.7316], ["O", 0.9949, 0.4973, 0.6435], ["O", 0.3262, 0.1625, 0.643], ["Sc", 0.474, 0.4762, 0.7219], ["O", 0.8252, 0.1534, 0.8181], ["Sc", 0.3211, 0.3266, 0.6647], ["O", 0.7877, 0.35, 0.7402], ["Sc", 0.829, 0.3213, 0.6675], ["Sc", 0.9512, 0.0085, 0.7761], ["O", 0.5029, 0.9685, 0.9562], ["Sc", 0.8269, 0.3362, 0.9324], ["Sc", 0.6684, 0.4813, 0.8163], ["O", 0.5044, 0.1906, 0.7445], ["O", 0.6951, 0.1357, 0.7733], ["Si", 0.1227, 0.8197, 0.7727], ["O", 0.327, 0.6683, 0.6455], ["O", 0.9972, 0.006, 0.642], ["O", 0.1876, 0.1711, 0.6917], ["O", 0.821, 0.644, 0.6428], ["O", 0.6451, 0.6345, 0.8531], ["O", 0.0397, 0.3723, 0.9184], ["O", 0.4075, 0.0791, 0.9183], ["Sc", 0.1684, 0.4836, 0.8812], ["O", 0.9525, 0.3979, 0.7945], ["O", 0.3065, 0.3091, 0.7408], ["Sc", 0.1349, 0.2963, 0.724], ["O", 0.5304, 0.4818, 0.9616], ["O", 0.6575, 0.3226, 0.6448], ["O", 0.0689, 0.0575, 0.7379], ["O", 0.172, 0.7539, 0.7992], ["O", 0.1776, 0.3556, 0.6422], ["O", 0.7838, 0.7833, 0.9054], ["Sc", 0.9427, 0.1261, 0.8506], ["Sc", 0.4681, 0.9976, 0.766], ["O", 0.9882, 0.8657, 0.694], ["O", 0.0501, 0.0454, 0.9584], ["Si", 0.9462, 0.8897, 0.894], ["O", 0.1696, 0.8368, 0.9612], ["O", 0.6653, 0.8374, 0.644], ["O", 0.8443, 0.6818, 0.9612], ["O", 0.4653, 0.9882, 0.6458], ["O", 0.2594, 0.9593, 0.7586], ["O", 0.4934, 0.7705, 0.8443], ["O", 0.4959, 0.5017, 0.6428], ["Sc", 0.1909, 0.6016, 0.7721], ["O", 0.8033, 0.4814, 0.8481], ["Sc", 0.8831, 0.8242, 0.8229], ["Sc", 0.9675, 0.4606, 0.8358], ["Sc", 0.6639, 0.499, 0.6695], ["O", 0.6344, 0.48, 0.7452], ["O", 0.0275, 0.8779, 0.7868], ["Si", 0.9365, 0.9377, 0.718], ["Si", 0.4355, 0.4699, 0.8985], ["Sc", 0.6851, 0.6766, 0.7685], ["O", 0.9885, 0.0546, 0.8943], ["Sc", 0.1539, 0.008, 0.6671], ["O", 0.02, 0.5143, 0.9598], ["O", 0.1363, 0.6533, 0.69], ["O", 0.1554, 0.8336, 0.6452], ["O", 0.4685, 0.9357, 0.8064], ["O", 0.2359, 0.6075, 0.9177]]}, "definitions": "The barrier for holes is the channel's valence edge less the insulator's, and that for electrons is the insulator's conduction edge less the channel's. By our own rule, the glass's valence edge passes over one filled level for every 20 anions, which in oxides usually puts it 0.2 to 0.7 eV under the highest, and with nitrogen can put it further. Its conduction edge passes over up to as many empty levels that are spread over fewer than ten atoms.", "run_times": ["r²SCAN and HSE06 on the channel's crystal (4 atoms): 11 s on 16 vCPUs (Intel Xeon).", "melt, quench and vibrations of the glass with PET-MAD, 6 runs (104 atoms): 2,207 to 3,698 s each on 4 vCPUs (AMD EPYC).", "r²SCAN relaxation of the glass in the DFT code, 6 runs (104 atoms): 106 to 353 s each on 16 vCPUs (AMD EPYC, Intel Xeon).", "levels of the glass in the DFT code, once with HSE06 and twice with dielectric-dependent PBE0, 6 runs (104 atoms): 241 to 476 s each on 16 vCPUs (AMD EPYC, Intel Xeon).", "melt and quench of the insulator on the channel with PET-MAD, 10 runs (294 atoms): 1,360 to 2,120 s each on 16 vCPUs (AMD EPYC).", "r²SCAN relaxation of the stack in the DFT code, 10 runs (384 atoms): 360 to 620 s each on 16 vCPUs (AMD EPYC)."]}